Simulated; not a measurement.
{"formula": "CaCoH3", "space_group": "Pm-3m", "property": "refractive index and optical absorption", "method": {"name": "r²SCAN by independent particles, moved to HSE06's gap, without excitons, local fields, phonons or spin–orbit coupling", "program": "dft", "known_error": "We have no test on magnets, and in our tests on 54 other crystals with direct gaps over 1.2 eV, it missed the refractive index measured below the gap by 3% on average."}, "notes": ["In a magnet one shift for all transitions is crude, and those within an ion's own shell, which colour many such crystals, are missing.", "HSE06 can open a false gap in a magnetic chalcogenide, pnictide or intermetallic compound of V, Cr, Fe, Co or Ni that is really a metal, or make a real gap far too wide: in one of our tests three times the measured one.", "The onsets share the error of HSE06's gap. In our tests on 44 magnetic insulators of 3d metals, HSE06 missed the measured gap, mostly an edge of absorption, by 0.7 eV on average, and was usually too wide.", "The remaining notes are on the crystal's structure and ground state.", "r²SCAN can choose the wrong magnetic order, or give one to a crystal that really has none.", "r²SCAN puts the magnetic metals Cr, Fe and Co too low in energy beside many of their compounds, so this crystal's energy above the hull may be too high."], "caution": "The crystal's structure or ground state is in some doubt; see the notes after the results.", "values": {"refractive_index_at_long_wavelengths": 2.41, "electronic_permittivity": 5.81, "refractive_index_at_589_nm": 2.53, "abbe_number": 16, "onset_of_direct_absorption_at_1_per_μm_eV": 3.75, "onset_above_band_gap_eV": 0.08, "onset_of_direct_absorption_at_10_per_μm_eV": 4.35, "direct_absorption_at_589_nm_per_μm": 0, "efficiency_of_an_ideal_solar_cell_0.5_μm_thick_by_direct_absorption_percent": 0.4}, "structure": {"cell": {"a": 3.523}, "sites": [["Ca", "1a", 0, 0, 0], ["Co", "1b", 0.5, 0.5, 0.5], ["H", "3c", 0, 0.5, 0.5]], "relaxed_in": "r²SCAN", "starting_structure": "a calculated one from the Open Quantum Materials Database"}, "ground_state": {"method": "r²SCAN", "program": "dft", "energy_above_hull_meV_per_atom": 5, "magnetic_order": "antiferromagnetic"}, "notes_on_the_results": {"notes": ["Every transition is moved up by 1.71 eV, which makes the least direct gap 3.72 eV, as in HSE06. The band gap in HSE06 is 3.67 eV, and without phonons nothing is absorbed between the two.", "The transition across r²SCAN's least direct gap is forbidden or nearly so: its Kane energy 2|p|²/m is under 0.01 eV. The first transition at that point whose mean Kane energy is 1 eV or more lies 1.70 eV higher.", "Up to 11 eV, the mean ε₂, smoothed by 0.1 eV, has peaks of 17 at 4.7 eV, 12 at 5.8 eV and 8.1 at 10.1 eV.", "The remaining notes are on the crystal's structure and ground state.", "Without a U, the gap in r²SCAN of a compound with moments on an open d shell can be several times too narrow."]}, "run_times": {"this_property": ["HSE06 single point with band energies (10 atoms, 5×5×5 k-mesh, bands at 3 k-points, spin-polarised): 11 s on 16 vCPUs (AMD EPYC).", "r²SCAN single point with independent-particle optics (10 atoms, 432 k-points, 74 bands, k·p interpolation between the k-points, spin-polarised): 58 s on 4 vCPUs (Intel Xeon).", "r²SCAN single point with independent-particle optics (10 atoms, 432 k-points, 1 k-point for the optics, 34 empty bands, spin-polarised): 11 s on 4 vCPUs (Intel Xeon).", "Together these used 7.5 vCPU-minutes."]}}